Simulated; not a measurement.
{"formula": "Ba5Zr2N6", "space_group": "C2/c", "property": "effective masses", "method": {"name": "r²SCAN without spin–orbit coupling or phonons, as the bare bands' conductivity masses, averaged over each edge's carriers at 300 K", "program": "The DFT code and BoltzTraP2 26.3.1", "known_error": "We have no test on bands as narrow as its holes', whose masses depend strongly on the functional, and whose real carriers often hop as small polarons, while in our tests the electrons' masses of 12 semiconductors were 8% off HSE06's."}, "notes": ["A carrier's mass is the harmonic mean over directions.", "The distance to the next band is the least at one k-point, among the states within 0.1 eV of the edge.", "The remaining notes are on the crystal's structure and ground state.", "The gap in r²SCAN is typically 20 to 30% too narrow, by our tests."], "structure": {"cell": {"a": 11.22, "b": 7.397, "c": 14.909, "beta": 96.22}, "sites": [["Ba", "4e", 0, 0.0927, 0.25], ["Ba", "8f", 0.038, 0.2282, 0.9786], ["Ba", "8f", 0.1543, 0.4501, 0.7052], ["Zr", "8f", 0.2237, 0.3762, 0.4224], ["N", "8f", 0.0585, 0.4842, 0.3793], ["N", "8f", 0.1439, 0.0974, 0.6623], ["N", "8f", 0.199, 0.0968, 0.4429]], "relaxed_in": "r²SCAN", "starting_structure": "a calculated one from the Materials Project"}, "values": {"electron_mass_mₑ": 0.64, "electron_masses_by_direction_mₑ": {"along b": 0.55, "at 25° from [101]": 0.63, "at 9° from [10−1]": 0.8}, "electron_density_of_states_mass_mₑ": 0.62, "effective_density_of_conduction_states_at_300_K_per_cm3": 1.2e+19, "conduction_bottom_at": "Γ", "distance_to_the_next_conduction_band_eV": 0.35, "hole_mass_mₑ": 7.8, "hole_masses_by_direction_mₑ": {"at 2° from the normal to the bc plane": 5.1, "along b": 7.1, "at 2° from c": 20}, "hole_density_of_states_mass_mₑ": 7.0, "effective_density_of_valence_states_at_300_K_per_cm3": 4.7e+20, "valence_top_at": "Γ", "distance_to_the_next_valence_band_eV": 0.0}, "ground_state": {"method": "r²SCAN", "program": "dft", "energy_above_hull_meV_per_atom": 91, "magnetic_order": "none"}, "notes_on_the_results": {"notes": ["The remaining notes are on the crystal's structure and ground state.", "Another structure of this formula, one built by analogy with a form of Ba₅Ti₂N₆, in space group P-1, lies 83 meV per atom below the crystal."]}, "run_times": {"this_property": ["r²SCAN single point with band energies, 6 runs (26 atoms, 18 k-points): from 10 s (bands at 42 k-points) to 2.0 min (bands at 320 k-points) on 16 vCPUs, summing to 6.4 min.", "BoltzTraP2, band interpolation and Boltzmann transport (26 atoms, 10 bands, 424 irreducible k-points): 17 s on 4 vCPUs (AMD EPYC).", "Together these used 1.7 vCPU-hours."]}}